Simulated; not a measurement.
{"formula": "Nb5Ge3", "space_group": "I4/mcm", "property": "formation and cohesive energy", "units": {"formation energy": "eV per atom", "cohesive energy": "eV per atom"}, "notes": ["These energies are for 0 K, without zero-point motion, and without spin–orbit coupling unless their method names it.", "The starting structure is a calculated one from the Materials Project, with 16 atoms in the primitive cell.", "Each ground state has the lowest of a few collinear magnetic orders, which needn't be the real crystal's.", "A method without structure_from relaxed the crystal itself. Its time sums all of its runs on this crystal, with any search of magnetic orders. A method with structure_from starts from that ground state, whose runs its time leaves out, and so does one with relaxed_again_from, which then relaxes the crystal by its own method. Runs on elements and free atoms, which many crystals share, are mostly left out too. Machines differ, so like runs' times can differ severalfold. K-points are counted before symmetry."], "calculated": {"learned potentials": [{"method": "MACE-MPA-0 (a learned potential that was trained on PBE), at its own relaxed structure and not DFT's", "program": "UPET 0.3.1; MACE 0.3.16; ASE 3.30", "values": {"formation energy": -0.501}, "vCPU_hours": 0.38, "longest_run": "The learned potentials MACE-MPA-0, PET-MAD, PET-OMat and PET-OMATPES, relaxation in each (12 atoms): 49 s on 4 vCPUs (AMD EPYC)", "time_is_shared_with": ["PET-MAD", "PET-OMATPES", "PET-OMat"]}, {"method": "PET-MAD (a learned potential that was trained on r²SCAN), at its own relaxed structure and not DFT's", "program": "UPET 0.3.1; MACE 0.3.16; ASE 3.30", "values": {"formation energy": -0.542}, "vCPU_hours": 0.38, "longest_run": "The learned potentials MACE-MPA-0, PET-MAD, PET-OMat and PET-OMATPES, relaxation in each (12 atoms): 49 s on 4 vCPUs (AMD EPYC)", "time_is_shared_with": ["PET-OMATPES", "PET-OMat", "MACE-MPA-0"]}, {"method": "PET-OMat (a learned potential that was trained on PBE), at its own relaxed structure and not DFT's", "program": "UPET 0.3.1; MACE 0.3.16; ASE 3.30", "values": {"formation energy": -0.484}, "vCPU_hours": 0.38, "longest_run": "The learned potentials MACE-MPA-0, PET-MAD, PET-OMat and PET-OMATPES, relaxation in each (12 atoms): 49 s on 4 vCPUs (AMD EPYC)", "time_is_shared_with": ["PET-MAD", "PET-OMATPES", "MACE-MPA-0"]}, {"method": "PET-OMATPES (a learned potential that was trained on r²SCAN), at its own relaxed structure and not DFT's", "program": "UPET 0.3.1; MACE 0.3.16; ASE 3.30", "values": {"formation energy": -0.534}, "vCPU_hours": 0.38, "longest_run": "The learned potentials MACE-MPA-0, PET-MAD, PET-OMat and PET-OMATPES, relaxation in each (12 atoms): 49 s on 4 vCPUs (AMD EPYC)", "time_is_shared_with": ["PET-MAD", "PET-OMat", "MACE-MPA-0"]}], "the local density approximation": [{"method": "LDA", "program": "our DFT code", "notes": ["Its PAW files were made for PBE, and in tests two programs' LDA formation energies typically differed by 0.01 eV per atom, and by 0.02 in oxides."], "values": {"formation energy": -0.548}, "magnetic_order": "none", "vCPU_hours": 0.15, "longest_run": "Our DFT code, LDA single point (16 atoms, 360 k-points): 16 s on 4 vCPUs (AMD EPYC)"}], "GGAs": [{"method": "AM05", "program": "VASP 6.6.1", "values": {"formation energy": -0.564}, "magnetic_order": "none"}, {"method": "BLYP", "program": "our DFT code", "values": {"formation energy": -0.307}, "magnetic_order": "none", "vCPU_hours": 0.14, "longest_run": "Our DFT code, BLYP single point (16 atoms, 160 k-points, spin-polarised, light settings): 18 s on 4 vCPUs (AMD EPYC)"}, {"method": "PBE", "program": "VASP 6.6.1", "values": {"formation energy": -0.486}, "magnetic_order": "none"}, {"method": "PBE", "program": "our DFT code", "values": {"formation energy": -0.488}, "magnetic_order": "none", "vCPU_hours": 0.21, "longest_run": "Our DFT code, PBE single point (16 atoms, 320 k-points): 21 s on 4 vCPUs (AMD EPYC)"}, {"method": "PBEsol", "program": "our DFT code", "values": {"formation energy": -0.551}, "magnetic_order": "none", "vCPU_hours": 0.15, "longest_run": "Our DFT code, PBEsol single point (16 atoms, 360 k-points): 17 s on 4 vCPUs (AMD EPYC)"}, {"method": "PBEsol", "program": "VASP 6.6.1", "values": {"formation energy": -0.549}, "magnetic_order": "none"}, {"method": "revPBE", "program": "our DFT code", "values": {"formation energy": -0.472}, "magnetic_order": "none", "vCPU_hours": 0.15, "longest_run": "Our DFT code, revPBE single point (16 atoms, 160 k-points, spin-polarised, light settings): 14 s on 4 vCPUs (AMD EPYC)"}, {"method": "RPBE", "program": "our DFT code", "values": {"formation energy": -0.465}, "magnetic_order": "none", "vCPU_hours": 0.26, "longest_run": "Our DFT code, RPBE single point with band energies (16 atoms, 160 k-points, bands at 129 k-points): 29 s on 16 vCPUs (Intel Xeon)"}], "GGAs with dispersion forces": [{"method": "BEEF-vdW", "program": "VASP 6.6.1", "values": {"formation energy": -0.462}, "magnetic_order": "none"}, {"method": "optB86b-vdW", "program": "VASP 6.6.1", "values": {"formation energy": -0.506}, "magnetic_order": "none"}, {"method": "optB88-vdW", "program": "VASP 6.6.1", "values": {"formation energy": -0.445}, "magnetic_order": "none"}, {"method": "PBE+D3", "program": "our DFT code", "values": {"formation energy": -0.55}, "magnetic_order": "none", "vCPU_hours": 0.17, "longest_run": "Our DFT code, PBE+D3 single point (16 atoms, 160 k-points, spin-polarised, light settings): 15 s on 4 vCPUs (AMD EPYC)"}, {"method": "rev-vdW-DF2", "program": "VASP 6.6.1", "values": {"formation energy": -0.49}, "magnetic_order": "none"}, {"method": "revPBE+D3", "program": "our DFT code", "values": {"formation energy": -0.591}, "magnetic_order": "none", "vCPU_hours": 0.18, "longest_run": "Our DFT code, revPBE+D3 relaxation (16 atoms, 160 k-points, 7 steps): 17 s on 16 vCPUs (AMD EPYC)"}, {"method": "rVV10", "program": "VASP 6.6.1", "values": {"formation energy": -0.413}, "magnetic_order": "none"}, {"method": "vdW-DF-cx", "program": "VASP 6.6.1", "values": {"formation energy": -0.538}, "magnetic_order": "none"}, {"method": "vdW-DF2", "program": "VASP 6.6.1", "values": {"formation energy": -0.243}, "magnetic_order": "none"}, {"method": "vdW-DF3-opt2", "program": "VASP 6.6.1", "values": {"formation energy": -0.493}, "magnetic_order": "none"}, {"method": "BEEF-vdW, with its ensemble's spread", "program": "VASP 6.6.1", "relaxed_again_from": "r²SCAN", "uncertainty_of_the_calculation": {"formation energy": 0.13}, "values": {"formation energy": -0.462}}], "meta-GGAs": [{"method": "LAK", "program": "VASP 6.6.1", "values": {"formation energy": -0.544}, "magnetic_order": "none"}, {"method": "MS2", "program": "VASP 6.6.1", "values": {"formation energy": -0.587}, "magnetic_order": "none"}, {"method": "revTPSS", "program": "VASP 6.6.1", "notes": ["In our tests this functional took one or more elements, which it isn't run on, to energies that seem too low by over 0.1 eV per atom. A compound could do the same."], "values": {"formation energy": -0.62}, "magnetic_order": "none"}, {"method": "r²SCAN", "program": "our DFT code", "values": {"formation energy": -0.542, "cohesive energy": 6.02}, "magnetic_order": "none", "vCPU_hours": 0.26, "longest_run": "Our DFT code, r²SCAN single point (16 atoms, 160 k-points, spin-polarised, light settings): 44 s on 4 vCPUs (AMD EPYC)"}, {"method": "r²SCAN", "program": "VASP 6.6.1", "values": {"formation energy": -0.547, "cohesive energy": 6.0}, "magnetic_order": "none"}, {"method": "r²SCAN", "program": "ABINIT 10.8.3", "values": {"formation energy": -0.537}, "magnetic_order": "none"}, {"method": "r²SCAN+D3", "program": "our DFT code", "values": {"formation energy": -0.571}, "magnetic_order": "none", "vCPU_hours": 0.15, "longest_run": "Our DFT code, r²SCAN+D3 single point (16 atoms, 160 k-points, spin-polarised, light settings): 15 s on 4 vCPUs (AMD EPYC)"}, {"method": "r²SCAN+D4", "program": "our DFT code", "values": {"formation energy": -0.558}, "magnetic_order": "none", "vCPU_hours": 0.2, "longest_run": "Our DFT code, r²SCAN+D4 single point (16 atoms, 160 k-points, spin-polarised, light settings): 20 s on 4 vCPUs (AMD EPYC)"}, {"method": "r²SCAN+rVV10", "program": "our DFT code", "values": {"formation energy": -0.567, "cohesive energy": 6.32}, "magnetic_order": "none", "vCPU_hours": 0.23, "longest_run": "Our DFT code, r²SCAN+rVV10 single point (16 atoms, 45 k-points, spin-polarised): 11 s on 4 vCPUs (AMD EPYC)"}, {"method": "r²SCAN-L", "program": "VASP 6.6.1", "notes": ["In our tests this functional took one or more elements, which it isn't run on, to energies that seem too low by over 0.1 eV per atom. A compound could do the same."], "values": {"formation energy": -0.478}, "magnetic_order": "none"}, {"method": "SCAN", "program": "VASP 6.6.1", "values": {"formation energy": -0.588}, "magnetic_order": "none"}], "hybrid functionals": [{"method": "B3LYP", "program": "our DFT code", "values": {"formation energy": -0.446}, "magnetic_order": "none", "vCPU_hours": 6.9, "longest_run": "Our DFT code, B3LYP relaxation (16 atoms, 45 k-points, 6 steps): 9.0 min on 16 vCPUs (AMD EPYC)"}, {"method": "HSE06", "program": "our DFT code", "values": {"formation energy": -0.614}, "magnetic_order": "none", "vCPU_hours": 3.6, "longest_run": "Our DFT code, HSE06 relaxation (16 atoms, 45 k-points, 6 steps): 6.0 min on 16 vCPUs (Intel Xeon)"}, {"method": "HSE06", "program": "VASP 6.6.1", "values": {"formation energy": -0.609}, "magnetic_order": "none"}, {"method": "HSE06+D3", "program": "our DFT code", "values": {"formation energy": -0.692}, "magnetic_order": "none", "vCPU_hours": 3.5, "longest_run": "Our DFT code, HSE06+D3 relaxation (16 atoms, 45 k-points, 6 steps): 5.4 min on 16 vCPUs (Intel Xeon)"}, {"method": "HSEsol", "program": "our DFT code", "values": {"formation energy": -0.647}, "magnetic_order": "none", "vCPU_hours": 3.1, "longest_run": "Our DFT code, HSEsol single point (16 atoms, 45 k-points, spin-polarised): 4.0 min on 16 vCPUs (AMD EPYC)"}, {"method": "PBE0", "program": "our DFT code", "values": {"formation energy": -0.636}, "magnetic_order": "none", "vCPU_hours": 3.9, "longest_run": "Our DFT code, PBE0 relaxation (16 atoms, 45 k-points, 7 steps): 6.2 min on 16 vCPUs (AMD EPYC)"}, {"method": "r²SCAN0", "program": "our DFT code", "values": {"formation energy": -0.665}, "magnetic_order": "ferromagnetic, too faint to trust", "vCPU_hours": 11, "longest_run": "Our DFT code, r²SCAN0 relaxation (16 atoms, 45 k-points, spin-polarised, 5 steps): 18 min on 16 vCPUs (Intel Xeon)"}, {"method": "r²SCANh", "program": "our DFT code", "values": {"formation energy": -0.592}, "magnetic_order": "none", "vCPU_hours": 3.8, "longest_run": "Our DFT code, r²SCANh single point (16 atoms, 45 k-points, spin-polarised): 5.2 min on 16 vCPUs (AMD EPYC)"}], "the RPA": [{"method": "RPA", "program": "VASP 6.6.1", "structure_from": "r²SCAN", "uncertainty_of_the_calculation": {"formation energy": 0.03, "cohesive energy": 0.17}, "notes": ["The RPA's orbitals, r²SCAN's and not PBEsol's, were chosen here partly because they matched measured energies and volumes slightly better, in tests that may have included this crystal."], "values": {"formation energy": -0.56, "cohesive energy": 6.36}}]}, "without_a_value": [{"methods": ["OFR2 in VASP"], "why": "It gave no result. The electrons did not reach self-consistency."}, {"methods": ["AFQMC on cohesion, on r²SCAN in our DFT code"], "why": "Our set-up doesn't run it: As it's set up here, AFQMC walks closed shells at one k-point, so it takes only an insulator without moments, and this crystal isn't one."}, {"methods": ["diffusion Monte Carlo on cohesion, on r²SCAN in our DFT code"], "why": "Our set-up doesn't run it: As it's set up here, diffusion Monte Carlo takes only an insulator without moments, and this crystal isn't one."}]}